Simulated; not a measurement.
{"material": "CoAl(110) on SrF₂(110) (fluorite structure)", "family": "metal films on oxides and halides", "design": {"metal": "CoAl(110)", "substrate": "SrF2(110)"}, "interface": "CoAl(110) on SrF₂(110) (fluorite structure)", "metal_structure": "caesium chloride", "model": "A clean film on a clean face, at 0 K. It is strained to a common cell with at least six of its atoms to a layer, and never to a smaller one or a multiple of that, even where the two lattices match, so it usually meets the face at many different sites. The work of adhesion is the work to part them, or twice the metal's surface energy if that is less. The contact angle follows from it by the Young–Dupré equation.", "method": "r²SCAN+rVV10 with PAW at 450 eV, in the DFT code. The learned potential PET-MAD searched for the face's reconstruction and the film's placing, and DFT relaxed the lowest that it found, with the ceramic's lower half held and the film's outer layers rigid. There is no dipole correction. Each material's crystal and surface energy, and an insulator's band edges, were calculated once beforehand, and aren't among this design's timed runs.", "check_against_measurements": {"summary": "The work of adhesion was compared with published wetting, mostly read at second hand (Harding 1970, Ogino 1973, Li 1992, Gladkikh 2015, and others). Nearly all is of liquid drops, whose works were divided by 0.78, the median ratio of the liquids' measured tensions to the calculated surface energies. On 46 pairs, changes were 0.73 J/m² off, against 0.84 for predicting none, but changes of substrate alone were no better than predicting none, and Fe, Co and Ni on silica came out about 1 J/m² too low. So the least change is supported only for a change of metal. A single contact angle, fitted to all pairs, does better, at 0.60. Pairs that reacted in the laboratory were left out, though some are allowed here, such as Ti on MgO. The angle was not scored, and the height and the barrier are unchecked. Three pairs that were found later, on Y₂O₃ and BaTiO₃, were missed by 0.4 to 0.6 J/m², and leave those figures nearly as they are. Only 16 of the listed crystals were compared, so the rest are unchecked, as are films of Sb, Bi and compounds.", "properties": {"work of adhesion": {"bar": "missed, with an error in a change of 0.73 J/m² where at most 0.45 was allowed, and 73% of signs right where 80% were needed", "least_change_taken_as_resolved": "0.8 J/m²"}}, "failed": {"a work of adhesion's change between two substrates": "an error in a change of 0.68 J/m², against a bar of 0.45 and 0.60 for predicting no change"}}, "warnings": ["The film is perfectly ordered, and none of its elements is let gather at a face. Its contact angle is only formal."], "caution": "Some of these results are doubtful; see the notes after them.", "work_of_adhesion_J_per_m2": 0.54, "work_to_part_J_per_m2": 0.54, "work_to_part_before_sides_relax_J_per_m2": 0.94, "work_to_part_by_PET_MAD_J_per_m2": 0.35, "given_back_as_sides_relax_J_per_m2": {"film": 0.13, "ceramic": 0.27}, "contact_angle_degrees": 143, "metal_surface_energy_J_per_m2": 2.67, "ceramic_surface_energy_mean_of_both_faces_J_per_m2": 0.75, "first_layer_above_highest_ceramic_atom_angstrom": 2.24, "first_layer_to_nearest_ceramic_atom": {"Al–F": {"least_angstrom": 1.86, "mean_angstrom": 3.06, "film_atoms": 6, "film_atoms_near_the_least": 2, "near_means_within_angstrom": 0.35}, "Al–Sr": {"least_angstrom": 3.31, "mean_angstrom": 3.6, "film_atoms": 6, "film_atoms_near_the_least": 4, "near_means_within_angstrom": 0.35}, "Co–F": {"least_angstrom": 3.37, "mean_angstrom": 3.41, "film_atoms": 6, "film_atoms_near_the_least": 6, "near_means_within_angstrom": 0.35}, "Co–Sr": {"least_angstrom": 3.15, "mean_angstrom": 3.77, "film_atoms": 6, "film_atoms_near_the_least": 1, "near_means_within_angstrom": 0.35}}, "in_the_top_angstrom_of_a_cell_of_the_bare_face": "2 F and 1 Sr", "area_angstrom2": 70.5, "film_principal_strains": [0.0227, 0.0227], "angle_as_laid_between_film_shortest_in_plane_bond_and_face_shortest_repeat_degrees": 35.3, "k_mesh": [4, 3, 1], "electron_barrier_with_HSE06_edges_eV": 3.39, "ceramic_HSE06_gap_on_its_mesh_eV": 9.11, "barrier_range_over_the_middle_atoms_eV": 0.41, "barrier_definition": "The bulk's HSE06 conduction edge, lined up on the electrostatic potential at the slab's middle atoms, less the slab's r²SCAN+rVV10 Fermi level. The range is the span of those atoms' line-ups. That span is between single sites of a thin, relaxed slab, and isn't the mean's error. In 173 test designs the innermost atoms alone moved the mean by at most about 0.25 eV.", "bulk_HSE06_and_r2SCAN_edges_seconds_on_16_CPUs": 8, "crystals": ["CoAl is indexed in Pm-3m, with a = 2.818 Å, as DFT relaxed it. It started from the Materials Project's entry mp-284, which PET-MAD relaxed first."], "structure_relaxed_by_PET_MAD": {"cell_angstrom": [[4.075, 5.763, 0.0], [-8.151, 5.763, 0.0], [0.0, 0.0, 28.194]], "elements": ["F", "F", "F", "Sr", "Sr", "Sr", "F", "F", "F", "F", "F", "F", "Sr", "Sr", "Sr", "F", "F", "F", "F", "F", "F", "Sr", "Sr", "Sr", "F", "F", "F", "F", "F", "F", "Sr", "Sr", "Sr", "F", "F", "F", "F", "F", "F", "Sr", "Sr", "Sr", "F", "F", "F", "Al", "Al", "Al", "Al", "Al", "Al", "Co", "Co", "Co", "Co", "Co", "Co", "Al", "Al", "Al", "Al", "Al", "Al", "Co", "Co", "Co", "Co", "Co", "Co", "Al", "Al", "Al", "Al", "Al", "Al", "Co", "Co", "Co", "Co", "Co", "Co", "Al", "Al", "Al", "Al", "Al", "Al", "Co", "Co", "Co", "Co", "Co", "Co"], "positions_angstrom": [[-6.113, 4.409, 5.5], [2.038, 4.409, 5.5], [-2.037, 4.409, 5.5], [-4.076, 5.767, 5.627], [-0.001, 0.003, 5.627], [-0.001, 5.767, 5.627], [-2.037, 7.124, 5.502], [-6.112, 7.124, 5.502], [2.038, 7.124, 5.502], [-4.076, 7.207, 7.546], [-0.001, 1.444, 7.546], [-0.001, 7.207, 7.546], [-2.04, 8.648, 7.472], [2.035, 2.885, 7.472], [-2.04, 2.885, 7.472], [-4.076, 10.085, 7.543], [-0.001, 4.322, 7.543], [-4.076, 4.322, 7.543], [-6.113, 4.322, 9.581], [2.038, 4.322, 9.581], [-2.038, 4.322, 9.581], [-4.075, 5.763, 9.581], [0.0, 0.0, 9.581], [0.0, 5.763, 9.581], [-2.038, 7.204, 9.581], [-6.113, 7.204, 9.581], [-2.038, 1.441, 9.581], [-3.97, 7.178, 11.693], [0.03, 1.46, 11.579], [-0.149, 7.197, 11.744], [-2.058, 8.707, 11.587], [2.066, 2.824, 11.586], [-2.033, 2.883, 11.642], [-4.17, 10.113, 11.693], [0.157, 4.332, 11.742], [-4.097, 4.306, 11.58], [-6.141, 4.342, 13.576], [2.119, 4.399, 14.528], [-2.034, 4.508, 13.466], [-4.132, 5.666, 13.613], [4.146, 5.864, 13.613], [0.009, 5.765, 13.734], [-2.062, 7.126, 14.538], [-6.068, 7.182, 13.572], [2.05, 7.022, 13.466], [2.062, 4.328, 16.368], [-1.994, 7.214, 16.377], [-0.652, 3.383, 16.708], [-3.345, 11.033, 16.81], [-4.73, 6.27, 16.812], [0.726, 8.154, 16.705], [0.037, 5.768, 16.881], [-4.04, 8.652, 16.862], [-2.702, 4.802, 16.844], [2.779, 6.73, 16.843], [-6.78, 7.677, 16.837], [-1.295, 9.624, 16.837], [1.404, 6.249, 18.728], [-2.67, 9.12, 18.725], [-1.328, 5.289, 18.728], [0.036, 1.456, 18.738], [-5.406, 8.183, 18.725], [-4.037, 4.319, 18.738], [0.732, 3.853, 18.727], [-3.336, 6.735, 18.741], [-2.0, 2.888, 18.755], [-4.738, 10.567, 18.743], [-6.076, 5.77, 18.786], [-0.656, 7.685, 18.727], [2.076, 4.329, 20.701], [-2.0, 7.211, 20.701], [-0.641, 3.368, 20.701], [-3.358, 11.053, 20.701], [-4.716, 6.25, 20.701], [0.717, 8.171, 20.701], [0.038, 5.77, 20.701], [-4.037, 8.652, 20.701], [-2.679, 4.809, 20.701], [2.755, 6.73, 20.701], [-6.754, 7.691, 20.701], [-1.32, 9.612, 20.701], [1.396, 6.25, 22.694], [-2.679, 9.132, 22.694], [-1.32, 5.29, 22.694], [0.038, 1.447, 22.694], [-5.396, 8.171, 22.694], [-4.037, 4.329, 22.694], [0.717, 3.849, 22.694], [-3.358, 6.73, 22.694], [-2.0, 2.888, 22.694], [-4.716, 10.572, 22.694], [-6.075, 5.77, 22.694], [-0.641, 7.691, 22.694]]}, "structure_relaxed_by_DFT": {"cell_angstrom": [[4.075, 5.763, 0.0], [-8.151, 5.763, 0.0], [0.0, 0.0, 28.194]], "elements": ["F", "F", "F", "Sr", "Sr", "Sr", "F", "F", "F", "F", "F", "F", "Sr", "Sr", "Sr", "F", "F", "F", "F", "F", "F", "Sr", "Sr", "Sr", "F", "F", "F", "F", "F", "F", "Sr", "Sr", "Sr", "F", "F", "F", "F", "F", "F", "Sr", "Sr", "Sr", "F", "F", "F", "Al", "Al", "Al", "Al", "Al", "Al", "Co", "Co", "Co", "Co", "Co", "Co", "Al", "Al", "Al", "Al", "Al", "Al", "Co", "Co", "Co", "Co", "Co", "Co", "Al", "Al", "Al", "Al", "Al", "Al", "Co", "Co", "Co", "Co", "Co", "Co", "Al", "Al", "Al", "Al", "Al", "Al", "Co", "Co", "Co", "Co", "Co", "Co"], "positions_angstrom": [[-6.113, 4.409, 5.5], [2.038, 4.409, 5.5], [-2.037, 4.409, 5.5], [-4.076, 5.767, 5.627], [-0.001, 0.003, 5.627], [-0.001, 5.767, 5.627], [-2.037, 7.124, 5.502], [-6.112, 7.124, 5.502], [2.038, 7.124, 5.502], [-4.076, 7.207, 7.546], [-0.001, 1.444, 7.546], [-0.001, 7.207, 7.546], [-2.04, 8.648, 7.472], [2.035, 2.885, 7.472], [-2.04, 2.885, 7.472], [-4.076, 10.085, 7.543], [-0.001, 4.322, 7.543], [-4.076, 4.322, 7.543], [-6.113, 4.322, 9.581], [2.038, 4.322, 9.581], [-2.038, 4.322, 9.581], [-4.075, 5.763, 9.581], [0.0, 0.0, 9.581], [0.0, 5.763, 9.581], [-2.038, 7.204, 9.581], [-6.113, 7.204, 9.581], [-2.038, 1.441, 9.581], [-3.977, 7.179, 11.662], [0.037, 1.47, 11.552], [-0.152, 7.195, 11.706], [-2.062, 8.693, 11.6], [2.069, 2.834, 11.598], [-2.035, 2.882, 11.629], [-4.167, 10.112, 11.661], [0.158, 4.33, 11.706], [-4.107, 4.295, 11.553], [-6.143, 4.366, 13.515], [2.106, 4.38, 14.479], [-2.036, 4.556, 13.366], [-4.136, 5.669, 13.593], [4.146, 5.862, 13.592], [0.008, 5.761, 13.707], [-2.066, 7.153, 14.48], [-6.073, 7.166, 13.517], [2.044, 6.975, 13.366], [2.056, 4.326, 16.336], [-1.995, 7.211, 16.336], [-0.653, 3.375, 16.68], [-3.355, 11.04, 16.796], [-4.728, 6.258, 16.799], [0.718, 8.158, 16.678], [0.031, 5.768, 16.86], [-4.044, 8.65, 16.841], [-2.702, 4.814, 16.826], [2.769, 6.72, 16.827], [-6.777, 7.679, 16.82], [-1.306, 9.62, 16.821], [1.399, 6.248, 18.712], [-2.676, 9.122, 18.708], [-1.332, 5.286, 18.713], [0.031, 1.452, 18.72], [-5.407, 8.177, 18.708], [-4.038, 4.32, 18.72], [0.729, 3.848, 18.71], [-3.338, 6.737, 18.728], [-2.004, 2.886, 18.733], [-4.745, 10.562, 18.729], [-6.079, 5.768, 18.769], [-0.661, 7.688, 18.711], [2.072, 4.327, 20.682], [-2.004, 7.209, 20.682], [-0.645, 3.366, 20.682], [-3.362, 11.051, 20.682], [-4.72, 6.248, 20.682], [0.713, 8.169, 20.682], [0.034, 5.768, 20.682], [-4.041, 8.65, 20.682], [-2.683, 4.807, 20.682], [2.751, 6.728, 20.682], [-6.758, 7.689, 20.682], [-1.324, 9.61, 20.682], [1.392, 6.248, 22.675], [-2.683, 9.13, 22.675], [-1.324, 5.288, 22.675], [0.034, 1.445, 22.675], [-5.4, 8.169, 22.675], [-4.041, 4.327, 22.675], [0.713, 3.847, 22.675], [-3.362, 6.728, 22.675], [-2.004, 2.886, 22.675], [-4.72, 10.57, 22.675], [-6.079, 5.768, 22.675], [-0.645, 7.689, 22.675]]}, "notes_on_the_results": {"warnings": ["The ceramic's top, from which the height is taken, is at its highest F, and 0.84 Å above the bare face's. Of the atoms in its outer 1 Å, 2 of 6 F have risen by 0.84 Å, 1 of 3 Sr has risen by 0.18 Å and 4 of 6 F have sunk by 0.12 to 0.28 Å. The rest have kept their heights within 0.1 Å."]}, "run_times": ["search of a film's placings with PET-MAD (93 atoms): 111 s on 16 vCPUs (AMD EPYC).", "r²SCAN+rVV10 relaxation of a slab, 5 runs (45 to 93 atoms): 28 to 489 s each on 16 vCPUs (AMD EPYC, Intel Xeon).", "r²SCAN+rVV10 levels of a slab (93 atoms): 227 s on 16 vCPUs (Intel Xeon)."]}